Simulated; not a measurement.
{"material": "amorphous P₀.₈Si₀.₂O₂.₀₆N₀.₂₃ on GaN", "family": "amorphous insulators on GaN and silicon carbide", "design": {"channel": "GaN", "host": "P", "guest": "Si", "share": 0.2, "nitrogen": 0.1}, "what": "one cell of amorphous P₀.₈Si₀.₂O₂.₀₆N₀.₂₃", "formula": "N8O72P28Si7", "method": "Quenched from the melt with the learned potential PET-MAD, which also gave the vibrations, and relaxed with its cell in r²SCAN (our DFT code). The gap with vibrations is from one snapshot, so its difference from the gap at rest is noisy. A gap is at Γ. It passes over one filled level for every 20 anions, and up to as many empty ones that are spread over fewer than ten atoms. The optical permittivity is from r²SCAN in VASP.", "check_against_measurements": {"summary": "Barriers for holes were compared with 18 photoemission values from three groups, mostly of simple oxides on GaN. A change of insulator within one group's values was 0.63 eV off, against 1.03 eV for predicting no change, but among the metal oxides alone it was hardly better than predicting no change. Barriers for electrons failed the same check (1.6 eV off, no better than no change), and oxynitrides, the interface's own dipole and the other properties are unchecked.", "properties": {"barrier for holes": {"bar": "missed, with an error in a change of 0.63 eV, where 0.5 was allowed and predicting no change gives 1.03", "least_change_taken_as_resolved": "0.65 eV"}}, "failed": {"barrier for electrons": "an error in a change of 1.63 eV, against a bar of 0.50 and 1.60 for predicting no change"}}, "known_limit": "Against 12 measured cases on GaN and SiC, ten of this method's conduction edges were within about 0.8 eV, as often high as low. MgO's was about 3 eV too low, and that of an oxide of Al and Ti 1.5 eV too high. So a change in the barrier for electrons between insulators was no better than predicting none.", "caveats": ["By our own rule, a cell is partly crystallised if its cations' strongest Bragg peak is over half a perfect crystal's. Glassy ones have 0.15 to 0.4 of it, and some lie between.", "The hybrid's gaps of these glasses can miss those of real films by about 2 eV either way. Silica's is 9.9 eV against a measured 8.9 (Afanas'ev and Stesmans, 2000), and MgO's barriers on GaN are 2.3 eV for holes and 0.1 for electrons, against a measured 1.2 and 2.8 (Supardan and colleagues, 2019)."], "quench_ps": 14.1, "partly_crystallised": false, "density_g_cm3": 2.042, "optical_permittivity_zz": 2.127, "gap_ev": {"r2scan": 4.98, "hse06": 6.031, "dielectric_dependent_pbe0": 9.098, "dielectric_dependent_pbe0_with_vibrations": 9.035}, "cations": {"P": {"anions_around": 4.0, "median_bond_angstrom": 1.568}, "Si": {"anions_around": 4.0, "median_bond_angstrom": 1.63}}, "largest_force_left_ev_angstrom": 0.047, "structure_from_learned_potential": {"lattice_angstrom": [[12.308, 0.0, 0.0], [0.0, 12.308, 0.0], [0.0, 0.0, 12.308]], "sites_fractional": [["N", 0.8244, 0.8427, 0.4345], ["Si", 0.7865, 0.8252, 0.7697], ["O", 0.3016, 0.3943, 0.2906], ["O", 0.6099, 0.2119, 0.0042], ["O", 0.0457, 0.8559, 0.9686], ["N", 0.7538, 0.2985, 0.3298], ["O", 0.1386, 0.0141, 0.5204], ["P", 0.409, 0.265, 0.7452], ["O", 0.3818, 0.4583, 0.9451], ["O", 0.2377, 0.7996, 0.9902], ["N", 0.5179, 0.9735, 0.9187], ["O", 0.6824, 0.8862, 0.8188], ["O", 0.4311, 0.8303, 0.4976], ["O", 0.4689, 0.555, 0.5853], ["O", 0.4119, 0.2936, 0.061], ["Si", 0.5089, 0.2139, 0.0907], ["O", 0.8861, 0.8408, 0.8525], ["O", 0.8505, 0.3011, 0.0936], ["O", 0.4333, 0.168, 0.4002], ["O", 0.5704, 0.2433, 0.2031], ["P", 0.8716, 0.8406, 0.549], ["P", 0.3599, 0.4128, 0.0526], ["Si", 0.365, 0.7066, 0.2647], ["O", 0.6005, 0.5807, 0.2], ["P", 0.2603, 0.3468, 0.5802], ["O", 0.4527, 0.0961, 0.0934], ["P", 0.5168, 0.0864, 0.4115], ["P", 0.9825, 0.7684, 0.8993], ["P", 0.8599, 0.1806, 0.1339], ["O", 0.0696, 0.6908, 0.3155], ["O", 0.47, 0.7873, 0.2937], ["O", 0.3527, 0.7057, 0.1313], ["O", 0.0415, 0.7102, 0.8157], ["O", 0.0949, 0.9062, 0.3497], ["O", 0.8191, 0.1231, 0.7006], ["P", 0.4083, 0.4584, 0.6109], ["O", 0.691, 0.0838, 0.87], ["O", 0.9585, 0.2728, 0.3888], ["O", 0.9041, 0.3133, 0.6543], ["Si", 0.4877, 0.9789, 0.0485], ["O", 0.755, 0.1385, 0.1867], ["P", 0.9026, 0.6797, 0.1136], ["N", 0.7978, 0.6074, 0.1231], ["O", 0.987, 0.1301, 0.5814], ["P", 0.7297, 0.8136, 0.3562], ["N", 0.7749, 0.2732, 0.8911], ["N", 0.3754, 0.5864, 0.3186], ["O", 0.9694, 0.9207, 0.5479], ["Si", 0.6724, 0.2075, 0.2747], ["P", 0.8113, 0.6394, 0.6275], ["P", 0.4102, 0.471, 0.2791], ["P", 0.1993, 0.3983, 0.2117], ["O", 0.8452, 0.406, 0.4877], ["O", 0.0899, 0.1097, 0.3521], ["O", 0.7088, 0.3936, 0.6477], ["Si", 0.1379, 0.7991, 0.2813], ["O", 0.6556, 0.764, 0.1288], ["P", 0.3622, 0.7785, 0.0279], ["P", 0.1494, 0.877, 0.043], ["O", 0.5878, 0.9495, 0.1339], ["O", 0.9249, 0.692, 0.9845], ["O", 0.1228, 0.8174, 0.1518], ["O", 0.473, 0.1882, 0.6528], ["N", 0.1169, 0.31, 0.2413], ["O", 0.7748, 0.9211, 0.0551], ["P", 0.8394, 0.2973, 0.4174], ["P", 0.6952, 0.8849, 0.1339], ["O", 0.5743, 0.0199, 0.7191], ["O", 0.6216, 0.8289, 0.421], ["O", 0.9593, 0.5183, 0.329], ["O", 0.733, 0.7, 0.3062], ["O", 0.4966, 0.972, 0.3551], ["O", 0.4289, 0.7376, 0.9405], ["O", 0.801, 0.879, 0.6469], ["P", 0.8783, 0.264, 0.9615], ["O", 0.4545, 0.3835, 0.7055], ["Si", 0.0415, 0.2207, 0.296], ["O", 0.3753, 0.0049, 0.6547], ["O", 0.8827, 0.1349, 0.0186], ["O", 0.2735, 0.0089, 0.3649], ["O", 0.8721, 0.5255, 0.6506], ["O", 0.7813, 0.6928, 0.7404], ["O", 0.4263, 0.4707, 0.1491], ["O", 0.1735, 0.9917, 0.053], ["O", 0.2779, 0.4644, 0.6396], ["P", 0.6945, 0.649, 0.1831], ["O", 0.73, 0.899, 0.2613], ["O", 0.6321, 0.116, 0.364], ["P", 0.1588, 0.0112, 0.3896], ["O", 0.9537, 0.1597, 0.2114], ["P", 0.4774, 0.0618, 0.6429], ["O", 0.068, 0.9911, 0.7173], ["O", 0.9082, 0.7827, 0.1739], ["O", 0.2619, 0.7764, 0.3088], ["O", 0.9095, 0.7217, 0.5873], ["O", 0.1627, 0.324, 0.5183], ["P", 0.6626, 0.2137, 0.888], ["P", 0.8202, 0.4094, 0.6146], ["P", 0.8771, 0.1884, 0.6222], ["P", 0.0444, 0.0138, 0.6049], ["O", 0.7246, 0.6327, 0.5481], ["P", 0.6093, 0.9905, 0.8391], ["O", 0.9826, 0.3043, 0.9245], ["N", 0.2359, 0.4043, 0.0898], ["O", 0.501, 0.4182, 0.3362], ["O", 0.3761, 0.3668, 0.5201], ["O", 0.0056, 0.6038, 0.1426], ["O", 0.8147, 0.2061, 0.5105], ["O", 0.1519, 0.5198, 0.2451], ["P", 0.493, 0.8505, 0.4002], ["O", 0.2885, 0.2643, 0.6735], ["O", 0.5464, 0.0501, 0.5326], ["P", 0.0397, 0.5762, 0.2648], ["O", 0.392, 0.8925, 0.0783], ["O", 0.5863, 0.2522, 0.8052]]}, "structure_after_r2scan": {"lattice_angstrom": [[13.602, 0.031, -0.393], [0.031, 11.667, -0.107], [-0.393, -0.107, 11.943]], "sites_fractional": [["N", 0.7917, 0.8658, 0.4232], ["Si", 0.7939, 0.8521, 0.7642], ["O", 0.2502, 0.3824, 0.3363], ["O", 0.5486, 0.2219, 0.9523], ["O", 0.0361, 0.8774, 0.9715], ["N", 0.7495, 0.2745, 0.335], ["O", 0.1216, 0.0058, 0.5432], ["P", 0.5034, 0.3087, 0.6882], ["O", 0.389, 0.4582, 0.0341], ["O", 0.2113, 0.814, 0.9839], ["N", 0.5243, 0.958, 0.8884], ["O", 0.6905, 0.9059, 0.7989], ["O", 0.4564, 0.8345, 0.4898], ["O", 0.5119, 0.5921, 0.5062], ["O", 0.4023, 0.2478, 0.0812], ["Si", 0.5107, 0.197, 0.0794], ["O", 0.8793, 0.8738, 0.8605], ["O", 0.846, 0.3037, 0.0999], ["O", 0.4532, 0.1584, 0.3332], ["O", 0.5943, 0.2467, 0.1687], ["P", 0.8565, 0.863, 0.5327], ["P", 0.3542, 0.37, 0.1063], ["Si", 0.3472, 0.7019, 0.2497], ["O", 0.6835, 0.4866, 0.2227], ["P", 0.3738, 0.4823, 0.7566], ["O", 0.5046, 0.0606, 0.0897], ["P", 0.5255, 0.0705, 0.361], ["P", 0.9667, 0.7891, 0.9034], ["P", 0.8514, 0.1718, 0.1247], ["O", 0.1034, 0.6788, 0.3152], ["O", 0.4598, 0.7482, 0.2868], ["O", 0.3346, 0.7126, 0.1128], ["O", 0.0079, 0.7221, 0.8144], ["O", 0.1093, 0.8975, 0.3646], ["O", 0.8469, 0.1422, 0.7284], ["P", 0.456, 0.4952, 0.5395], ["O", 0.6483, 0.1117, 0.8182], ["O", 0.9403, 0.2743, 0.3836], ["O", 0.9249, 0.3294, 0.6535], ["Si", 0.4884, 0.9434, 0.0169], ["O", 0.7549, 0.124, 0.1641], ["P", 0.9054, 0.6907, 0.1227], ["N", 0.8201, 0.6008, 0.1242], ["O", 0.9938, 0.1383, 0.6028], ["P", 0.7175, 0.7967, 0.3433], ["N", 0.7286, 0.2851, 0.9251], ["N", 0.3311, 0.5781, 0.3055], ["O", 0.9485, 0.9412, 0.5218], ["Si", 0.6795, 0.1934, 0.2516], ["P", 0.8158, 0.6534, 0.6197], ["P", 0.3492, 0.452, 0.3255], ["P", 0.1775, 0.3668, 0.2224], ["O", 0.8354, 0.4076, 0.4868], ["O", 0.0508, 0.0961, 0.3737], ["O", 0.746, 0.3949, 0.6711], ["Si", 0.1518, 0.799, 0.2819], ["O", 0.6435, 0.6786, 0.1367], ["P", 0.3262, 0.7798, 0.0003], ["P", 0.1362, 0.8928, 0.0464], ["O", 0.5527, 0.8484, 0.091], ["O", 0.9164, 0.7155, 0.9918], ["O", 0.1157, 0.8221, 0.1525], ["O", 0.5239, 0.189, 0.6361], ["N", 0.0944, 0.2838, 0.2445], ["O", 0.7265, 0.8379, 0.0229], ["P", 0.8343, 0.2878, 0.4206], ["P", 0.66, 0.8072, 0.1079], ["O", 0.5588, 0.986, 0.6793], ["O", 0.6157, 0.7928, 0.3979], ["O", 0.981, 0.5186, 0.3309], ["O", 0.7494, 0.6743, 0.3139], ["O", 0.5021, 0.945, 0.317], ["O", 0.3614, 0.7218, 0.9027], ["O", 0.8083, 0.9094, 0.64], ["P", 0.8407, 0.2779, 0.96], ["O", 0.5276, 0.3954, 0.5976], ["Si", 0.0157, 0.207, 0.2997], ["O", 0.384, 0.0457, 0.5978], ["O", 0.8635, 0.1381, 0.9992], ["O", 0.2386, 0.0586, 0.3914], ["O", 0.8832, 0.5428, 0.6467], ["O", 0.7935, 0.7133, 0.7341], ["O", 0.4066, 0.3856, 0.2362], ["O", 0.1616, 0.0119, 0.0667], ["O", 0.4716, 0.5161, 0.8022], ["P", 0.7283, 0.5937, 0.1946], ["O", 0.6967, 0.8626, 0.2306], ["O", 0.6316, 0.0889, 0.3212], ["P", 0.141, 0.0192, 0.4105], ["O", 0.9361, 0.14, 0.206], ["P", 0.4885, 0.0619, 0.5992], ["O", 0.0337, 0.9587, 0.7211], ["O", 0.9083, 0.7942, 0.1946], ["O", 0.2693, 0.7959, 0.2959], ["O", 0.8955, 0.7394, 0.5692], ["O", 0.274, 0.4816, 0.7908], ["P", 0.6335, 0.2338, 0.8756], ["P", 0.8371, 0.419, 0.6204], ["P", 0.8947, 0.1971, 0.6389], ["P", 0.0276, 0.0058, 0.6103], ["O", 0.7311, 0.6312, 0.5435], ["P", 0.5992, 0.9858, 0.8065], ["O", 0.9168, 0.332, 0.901], ["N", 0.2415, 0.3478, 0.121], ["O", 0.4076, 0.4181, 0.4391], ["O", 0.3701, 0.5084, 0.6186], ["O", 0.0058, 0.6165, 0.1415], ["O", 0.8293, 0.1978, 0.5227], ["O", 0.1346, 0.4963, 0.214], ["P", 0.5011, 0.8259, 0.3834], ["O", 0.4021, 0.3222, 0.7282], ["O", 0.5505, 0.0503, 0.4921], ["P", 0.0491, 0.5713, 0.2584], ["O", 0.3757, 0.9006, 0.0291], ["O", 0.5898, 0.3151, 0.7805]]}, "run_times": ["r²SCAN and HSE06 on the channel's crystal in our DFT code (4 atoms): 11 s on 16 vCPUs (Intel Xeon).", "melt, quench and vibrations of the glass with PET-MAD, 6 runs (115 atoms): 2,274 to 3,278 s each on 4 vCPUs (AMD EPYC).", "r²SCAN relaxation of the glass in our DFT code, 4 runs (115 atoms): 435 to 1,840 s each on 16 vCPUs (Intel Xeon).", "levels of the glass in our DFT code, once with HSE06 and twice with dielectric-dependent PBE0, 4 runs (115 atoms): 357 to 500 s each on 16 vCPUs (Intel Xeon).", "r²SCAN relaxation of the glass in our DFT code, with no result, 2 runs: 2,215 to 2,988 s each on 16 vCPUs (Intel Xeon).", "melt and quench of the insulator on the channel with PET-MAD, 10 runs (295 atoms): 1,268 to 2,234 s each on 16 vCPUs (AMD EPYC).", "r²SCAN relaxation of the stack in our DFT code, 10 runs (385 atoms): 686 to 2,005 s each on 16 vCPUs (Intel Xeon)."]}